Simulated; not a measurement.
{"formula": "La2PdPt3Sb4", "space_group": "P-4m2", "property": "plasma frequency and Fermi velocity", "method": {"name": "r²SCAN", "program": "The DFT code and BoltzTraP2 26.3.1", "known_error": "In our tests on 28 metals, its plasma frequencies missed the measured ones by 13% in the median and were mostly too high, most of all in the magnets Fe and FeSn, at 1.7 and 2.6 times the measured."}, "notes": ["BoltzTraP2 interpolated the bands from 1470 irreducible k-points. The sums over the Fermi surface are at 300 K, without spin–orbit coupling. The plasma frequency is Drude's, unscreened. All electrons are taken to have one mean free path λ, which isn't calculated. Correlations that make electrons heavier are left out."], "values": {"plasma_frequency_eV": 3.7, "rms_fermi_velocity_1e5_m_per_s": 6.51, "resistivity_times_mean_free_path_1e-16_ohm_m2": 24.8, "lowest_plasma_frequency_eV": 2.65, "highest_plasma_frequency_eV": 4.12, "resistivity_times_mean_free_path_along_best_axis_1e-16_ohm_m2": 19.8, "resistivity_times_mean_free_path_along_worst_axis_1e-16_ohm_m2": 49.8}, "structure": {"cell": {"a": 4.697, "c": 10.434}, "sites": [["La", "2g", 0, 0.5, 0.239], ["Pd", "1a", 0, 0, 0], ["Pt", "1b", 0.5, 0.5, 0], ["Pt", "2g", 0, 0.5, 0.6228], ["Sb", "1c", 0.5, 0.5, 0.5], ["Sb", "1d", 0, 0, 0.5], ["Sb", "2g", 0, 0.5, 0.873]], "relaxed_in": "r²SCAN", "starting_structure": "a calculated one from the Alexandria database"}, "ground_state": {"method": "r²SCAN", "program": "dft", "energy_above_hull_meV_per_atom": 13, "magnetic_order": "none"}, "notes_on_the_results": {"notes": ["The plasma frequency is 4.12 eV in the ab plane and 2.65 along c, with a root mean square of 3.70. On their own k-mesh, these sums have 0.28 states per eV and atom at the Fermi level.", "The resistivity times λ is 19.8 × 10⁻¹⁶ Ω m² in the ab plane and 49.8 along c, with a harmonic mean of 24.8."]}, "run_times": {"this_property": ["r²SCAN single point with band energies (10 atoms, 196 k-points, bands at 40 k-points): 29 s on 4 vCPUs (AMD EPYC).", "r²SCAN single point with band energies, 9 runs (10 atoms, 196 k-points): from 15 s (bands at 105 k-points) to 67 s (bands at 735 k-points) on 16 vCPUs (AMD EPYC), summing to 5.4 min.", "BoltzTraP2, band interpolation and Boltzmann transport, 5 runs (10 atoms, 5 bands): from 4 s (40 irreducible k-points) to 26 s (1,470 irreducible k-points) on 4 vCPUs (AMD EPYC), summing to 50 s.", "Together these used 92 vCPU-minutes."]}}